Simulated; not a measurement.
{"formula": "SrGeN2", "space_group": "P2_1/c", "property": "Bader charges", "method": {"name": "r²SCAN, with Bader's analysis of the density", "program": "our DFT code", "known_error": "In our tests on over 100 crystals, our DFT code's and VASP's mean charges of an element differed by 0.01 e in the median, and by about 0.3 e at most, in perchlorates, where our DFT code's match a calculation with all the electrons."}, "notes": ["A Bader charge is not an oxidation state: in a salt it's usually smaller, and in an alloy it also counts how the atoms share the space.", "Our own script averages the atoms' charges, and gives any maximum of the density on a bond between two like atoms of a non-metal or metalloid to those atoms.", "The remaining notes are on the crystal's structure and ground state.", "The gap in r²SCAN is typically 20 to 30% too narrow, by our tests."], "structure": {"cell": {"a": 5.958, "b": 7.81, "c": 5.611, "beta": 111.27}, "sites": [["Sr", "4e", 0.1542, 0.0956, 0.3255], ["Ge", "4e", 0.399, 0.6441, 0.4078], ["N", "4e", 0.2731, 0.0795, 0.9237], ["N", "4e", 0.2954, 0.6821, 0.0605]], "relaxed_in": "r²SCAN", "starting_structure": "a calculated one from the Open Quantum Materials Database"}, "values": {"mean_charges_e": {"Sr": 1.54, "Ge": 1.95, "N": -1.75}, "mean_basin_volumes_Å3": {"Sr": 17.6, "Ge": 9.2, "N": 17.0}}, "ground_state": {"method": "r²SCAN", "program": "our DFT code", "energy_above_hull_meV_per_atom": 30, "magnetic_order": "none"}, "notes_on_the_results": {"notes": ["The remaining notes are on the crystal's structure and ground state.", "The crystal lies 30 meV per atom above another structure of this formula, one from Alexandria in space group C2/c."]}, "run_times": {"this_property": ["Our DFT code, r²SCAN single point with Bader charges (16 atoms, 160 k-points): 9 s on 16 vCPUs (AMD EPYC)."]}}